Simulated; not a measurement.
{"formula": "Fe8Si", "space_group": "I4/mmm", "property": "plasma frequency and Fermi velocity", "method": {"name": "r²SCAN", "program": "The DFT code and BoltzTraP2 26.3.1", "known_error": "In our tests on 28 metals, its plasma frequencies missed the measured ones by 13% in the median and were mostly too high, most of all in the magnets Fe and FeSn, at 1.7 and 2.6 times the measured."}, "notes": ["BoltzTraP2 interpolated the bands from 468 irreducible k-points. The sums over the Fermi surface are at 300 K, without spin–orbit coupling. The plasma frequency is Drude's, unscreened. All electrons are taken to have one mean free path λ, which isn't calculated. Correlations that make electrons heavier are left out.", "These are the figures of the magnetic order that is given, and can change much with that order.", "The remaining notes are on the crystal's structure and ground state.", "r²SCAN puts the magnetic metals Cr, Fe and Co too low in energy beside many of their compounds, so one that has been made can seem unstable, most of all where that element is among its competing phases.", "r²SCAN can give a metal moments that are too large, or that the real one lacks, and can choose the wrong order."], "structure": {"cell": {"a": 7.33, "c": 3.929}, "sites": [["Fe", "8h", 0.3365, 0.3365, 0], ["Fe", "8i", 0.3289, 0, 0], ["Si", "2a", 0, 0, 0]], "relaxed_in": "r²SCAN", "starting_structure": "a calculated one from the Alexandria database"}, "values": {"plasma_frequency_eV": 5.03, "rms_fermi_velocity_1e5_m_per_s": 4.42, "resistivity_times_mean_free_path_1e-16_ohm_m2": 10.2, "lowest_plasma_frequency_eV": 5.01, "highest_plasma_frequency_eV": 5.08, "resistivity_times_mean_free_path_along_best_axis_1e-16_ohm_m2": 9.34, "resistivity_times_mean_free_path_along_worst_axis_1e-16_ohm_m2": 10.6, "spin_polarisation_of_current_percent": 55}, "ground_state": {"method": "r²SCAN", "program": "dft", "energy_above_hull_meV_per_atom": 80, "magnetic_order": "ferromagnetic"}, "notes_on_the_results": {"notes": ["The plasma frequency is 5.01 eV in the ab plane and 5.08 along c, with a root mean square of 5.03.", "The resistivity times λ is 10.6 × 10⁻¹⁶ Ω m² in the ab plane and 9.34 along c, with a harmonic mean of 10.2.", "The mean plasma frequency is 4.42 eV for the majority spin and 2.40 eV for the minority spin, which add in squares. In these sums the two spins have 0.18 and 0.40 states per eV and atom, with root-mean-square velocities of 7.01 and 2.53 × 10⁵ m/s. With one relaxation time, the current's spin polarisation is 55%, in favour of the majority spin.", "The remaining notes are on the crystal's structure and ground state.", "The crystal lies 80 meV per atom above another structure of this formula, one from our own calculations in space group C2/m."]}, "run_times": {"this_property": ["r²SCAN single point with band energies, 6 runs (9 atoms, 1,029 k-points, spin-polarised): from 14 s (bands at 84 k-points) to 25 s (bands at 320 k-points) on 16 vCPUs (AMD EPYC), summing to 2.1 min.", "BoltzTraP2, band interpolation and Boltzmann transport, 3 runs (9 atoms, 14 bands): from 15 s (468 irreducible k-points) to 18 s (210 irreducible k-points) on 4 vCPUs (AMD EPYC), summing to 51 s.", "Together these used 37 vCPU-minutes."]}}